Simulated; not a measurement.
{"formula": "MnPtF6", "space_group": "R-3", "property": "magnetic ground state among collinear orders", "method": {"name": "r²SCAN+U (U = 1.7 eV on Mn)", "program": "dft", "known_error": "On oxides and halides with a U in our tests, it told rightly whether a magnet has a net moment or is an antiferromagnet in 158 of 184, missed measured ordered moments by 0.3 μB on average, and gave an order to 10 of 11 that really have none."}, "notes": ["The moments are spins alone, and a site's is that within a sphere whose radius is about 0.4 of its atom's shortest bond.", "The values with spin–orbit coupling rest on a further run, with no atom moved and the spins started along c. All the others leave it out.", "In our tests on five chlorides and bromides, the gap in r²SCAN with a U was up to 1.5 eV too narrow. We have tested no fluoride, whose gap may be several eV too narrow."], "caution": "Some of these results are doubtful; see the notes after them.", "values": {"magnetic_order": "antiferromagnetic", "kind_of_order_is_decided_in_this_method": true, "net_moment_μB_per_formula_unit": 0.0, "site_moments_μB": {"Mn": [4.2, -4.2]}, "with_spin_orbit": {"sizes_of_spin_moments_μB": {"Mn": 4.2}}, "without_it_on_the_same_k_points": {"sizes_of_spin_moments_μB": {"Mn": 4.2}}, "list_of_orders": [{"order": "the ground state's order (spins opposed in 2/3 of the Mn–Mn pairs at 5.08 Å and 1/3 at 5.57 Å)", "energy_meV_per_magnetic_atom": -5.9}, {"order": "spins opposed in none of the Mn–Mn pairs at 5.08 Å and all at 5.57 Å", "energy_meV_per_magnetic_atom": -4.8}, {"order": "spins opposed in 2/3 of the Mn–Mn pairs at 5.08 Å and 2/3 at 5.57 Å", "energy_meV_per_magnetic_atom": -0.7}, {"order": "parallel spins", "energy_meV_per_magnetic_atom": 0}]}, "structure": {"cell": {"a": 5.079, "c": 14.205}, "sites": [["Mn", "3a", 0, 0, 0], ["Pt", "3b", 0, 0, 0.5], ["F", "18f", 0.0152, 0.3637, 0.2472]], "relaxed_in": "r²SCAN+U (U = 1.7 eV on Mn)", "starting_structure": "a measured one from the Crystallography Open Database"}, "ground_state": {"method": "r²SCAN+U", "program": "dft", "energy_above_hull_meV_per_atom": 0}, "notes_on_the_results": {"notes": ["By their coarse meshes of k-points, the list's energies can be several meV off.", "Spins are opposed in 2/3 of the Mn–Mn pairs at 5.08 Å and in 1/3 at 5.57 Å. The spins form alternating (101) layers, 4.2 Å apart.", "This is the lowest state found from four collinear starts. The list's distances and energies, per Mn, are from rougher runs with fewer k-points, on the structure relaxed from parallel spins. With the full k-points, and relaxed only where that promised a gain, this state lies 5.9 meV per Mn below parallel spins."]}}